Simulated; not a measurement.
{"formula": "KNaSeO4", "space_group": "I-4", "property": "refractive index and optical absorption", "method": {"name": "r²SCAN by independent particles, moved to HSE06's gap, without excitons, local fields, phonons or spin–orbit coupling", "program": "dft", "known_error": "In our tests on 54 crystals with direct gaps over 1.2 eV, it missed the refractive index measured below the gap by 3% on average, while Abbe numbers were about a quarter too high, and absorption near the edge was often only half the measured."}, "notes": ["The remaining notes are on the crystal's structure and ground state.", "The gap in r²SCAN is typically 20 to 30% too narrow, by our tests."], "structure": {"cell": {"a": 5.917, "c": 8.155}, "sites": [["K", "2a", 0, 0, 0], ["Na", "2b", 0, 0, 0.5], ["Se", "2c", 0, 0.5, 0.25], ["O", "8g", 0.1288, 0.3098, 0.3641]], "relaxed_in": "r²SCAN", "starting_structure": "a calculated one from the Alexandria database"}, "values": {"refractive_index_at_long_wavelengths": 1.47, "electronic_permittivity": 2.16, "refractive_index_at_589_nm": 1.48, "refractive_index_at_589_nm_by_polarisation": {"across c": 1.49, "along c": 1.48}, "birefringence_at_long_wavelengths": 0.01, "birefringence_at_589_nm": 0.01, "abbe_number": 54, "onset_of_direct_absorption_at_1_per_μm_eV": 6.82, "onset_above_band_gap_eV": 0.95, "onset_of_direct_absorption_at_10_per_μm_eV": 7.09, "direct_absorption_at_589_nm_per_μm": 0, "efficiency_of_an_ideal_solar_cell_0.5_μm_thick_by_direct_absorption_percent": 0.0}, "ground_state": {"method": "r²SCAN", "program": "dft", "energy_above_hull_meV_per_atom": 58, "magnetic_order": "none"}, "notes_on_the_results": {"notes": ["Every transition is moved up by 1.17 eV, which makes the least direct gap 5.90 eV, as in HSE06. The band gap in HSE06 is 5.87 eV, and without phonons nothing is absorbed between the two.", "The transition across r²SCAN's least direct gap, at Γ, is weak: its Kane energy 2|p|²/m is 0.01 eV, as a mean over polarisations (0.02 across c and 0.00 along c). That is summed over the 2 transitions within about 0.03 eV of the lowest. The first transition at that point whose mean Kane energy is 1 eV or more lies 0.95 eV higher.", "Direct absorption that is under 1 per μm, but can still matter in a thick piece, begins at the least direct gap of 5.90 eV.", "The polarisations' onsets lie close together: their spread, from where one reaches 1 per μm to where all do, is 0.06 eV.", "Up to 13 eV, the mean ε₂, smoothed by 0.1 eV, has peaks of 2.3 at 8.4 eV, 1.5 at 9.5 eV, 2.3 at 10.1 eV and 2.5 at 12.0 eV.", "The onsets share the error of HSE06's gap. In our tests on crystals other than halides to which it gave 4 to 6 eV, HSE06 missed 14 measured band gaps by 0.4 eV on average, nearly always too narrow, and 28 edges of absorption by as much, either way."]}, "run_times": {"this_property": ["HSE06 single point (7 atoms, 4×4×4 k-mesh): 9 s on 16 vCPUs (Intel Xeon).", "r²SCAN single point with independent-particle optics (7 atoms, 5×5×5 k-mesh, 57 bands, k·p interpolation between the k-points): 19 s on 4 vCPUs (AMD EPYC).", "r²SCAN single point with independent-particle optics (7 atoms, 5×5×5 k-mesh, 1 k-point for the optics, 17 empty bands): 7 s on 4 vCPUs (AMD EPYC).", "Together these used 4.1 vCPU-minutes."]}}